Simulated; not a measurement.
{"formula": "Rb2NaAgF6", "space_group": "Fm-3m", "property": "electric field gradients and quadrupole couplings", "method": {"name": "r²SCAN", "program": "dft", "known_error": "In our tests on 74 crystals, none a known magnet or with a U, 83 quadrupole couplings lay typically 10% from the measured ones, but small ones can be far off, and in four salts with nearly degenerate d orbitals Fe's Mössbauer splittings were mostly 1.6 to 3 times too large."}, "notes": ["The gradients are for atoms at rest. Vzz is the tensor's principal value of largest size.", "The gradients are those of the magnetic state, whose order, uneven filling of the orbitals or slight distortion can give a site a gradient or an asymmetry that the structure's symmetry forbids. Where it makes a site's atoms differ, the largest is given.", "The remaining notes are on the crystal's structure and ground state.", "r²SCAN can choose the wrong magnetic order, or give one to a crystal that really has none."], "caution": "The crystal's structure or ground state is in some doubt; see the notes after the results.", "values": {"sites": {"Rb": {"Vzz_1e21_V_per_m2": 0.0}, "Na": {"Vzz_1e21_V_per_m2": 0.0}, "Ag": {"Vzz_1e21_V_per_m2": 0.0}, "F": {"Vzz_1e21_V_per_m2": 13.3, "asymmetry": 0.0, "Vzz_axis": "along ⟨100⟩ (along its bonds to Ag and Na)"}}}, "structure": {"cell": {"a": 8.616}, "sites": [["Rb", "8c", 0.25, 0.25, 0.25], ["Na", "4a", 0, 0, 0], ["Ag", "4b", 0.5, 0.5, 0.5], ["F", "24e", 0.2594, 0, 0]], "relaxed_in": "r²SCAN", "starting_structure": "a calculated one from the Alexandria database"}, "ground_state": {"method": "r²SCAN", "program": "dft", "energy_above_hull_meV_per_atom": 0, "magnetic_order": "antiferromagnetic"}, "notes_on_the_results": {"notes": ["Among the atoms of F, Vzz lies along 3 different directions.", "By Löwdin's projections, F's p orbital along the axis of Vzz holds 1.76 electrons, and the two across it 1.97 each on average. These counts move charge from anions to cations, so they compare only between sites with like neighbours, and to about 0.03 electron. In our tests such counts followed large changes of a gradient, but not always those of about 10%.", "The remaining notes are on the crystal's structure and ground state.", "Without a U, the gap in r²SCAN of a compound with moments on an open d shell can be several times too narrow."]}, "run_times": {"this_property": ["r²SCAN single point with electric field gradients (20 atoms, 108 k-points, spin-polarised): 50 s on 4 vCPUs (Intel Xeon).", "r²SCAN single point (20 atoms, 108 k-points, spin-polarised): 62 s on 4 vCPUs (Intel Xeon).", "Together these used 7.5 vCPU-minutes."]}}